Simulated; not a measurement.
{"formula": "PbC2O4", "space_group": "P-1", "property": "relaxed structure and formation energy", "method": {"name": "r²SCAN+rVV10", "program": "dft", "known_error": "On layered crystals in our tests, it missed measured formation enthalpies by 0.08 eV per atom and volumes by 1.9% on average. Its competing phases and elements may have used one too. Put on one zero, their energies agreed within 0.13 meV per atom in nine of ten, but about one magnetic run in fifty ended in another state."}, "notes": ["A learned potential took the relaxation's first steps, and DFT finished it. No distortion of lower symmetry was looked for, except any that an order of spins or orbitals brings, so the crystal may be unstable against one.", "The values with spin–orbit coupling rest on a further run, with no atom moved. All the others leave it out. In our tests on four compounds of Pb, formation energies lay 0.12 eV per atom below measured enthalpies on average without the coupling, and 0.03 below with it.", "The hull is built from a list of measured and predicted phases of these elements, in the same method. Most of those were relaxed by a learned potential and then loosely by DFT, which in a few left the potential's cell as it was.", "Without spin–orbit coupling, which lowers free atoms of Tl, Pb, Bi and Po, the cohesive energy is too high.", "A label such as C1 counts that element's sites, in the structure's order.", "The formation energy is relative to fcc Pb, graphite and O₂ molecules.", "Our list of phases has no other structure of this formula, so none was compared.", "The gap in r²SCAN+rVV10 is typically 20 to 30% too narrow, by our tests."], "structure": {"cell": {"a": 5.426, "b": 5.559, "c": 6.874, "alpha": 70.61, "beta": 88.91, "gamma": 67.35}, "sites": [["Pb", "2i", 0.2301, 0.0882, 0.2426], ["C", "2i", 0.148, 0.4511, 0.5476], ["C", "2i", 0.375, 0.6238, 0.0041], ["O", "2i", 0.1975, 0.5886, 0.6403], ["O", "2i", 0.1831, 0.575, 0.0881], ["O", "2i", 0.3188, 0.2361, 0.5219], ["O", "2i", 0.3746, 0.8621, 0.925]], "relaxed_in": "r²SCAN+rVV10", "before_relaxation": {"source": "a calculated one from the Materials Project", "space_group": "P-1", "cell": {"a": 5.729, "b": 5.756, "c": 7.127, "alpha": 70.79, "beta": 88.36, "gamma": 65.36}, "sites": [["Pb", "2i", 0.241, 0.1083, 0.2393], ["C", "2i", 0.1415, 0.456, 0.545], ["C", "2i", 0.3756, 0.6248, 0.0004], ["O", "2i", 0.177, 0.5915, 0.6389], ["O", "2i", 0.1864, 0.582, 0.0749], ["O", "2i", 0.3192, 0.2493, 0.5155], ["O", "2i", 0.3735, 0.8579, 0.9267]]}}, "values": {"formation_energy_eV_per_atom": -1.32, "energy_above_hull_meV_per_atom": 70, "cohesive_energy_eV_per_atom": 5.59, "band_gap_eV": 3.11, "gap_is_direct": false, "least_direct_gap_eV": 3.15, "density_g_per_cm3": 5.47, "volume_Å3_per_atom": 12.79, "magnetic_order": "none", "formation_energy_with_spin_orbit_eV_per_atom": -1.272, "band_gap_with_spin_orbit_eV": 3.06, "least_direct_gap_with_spin_orbit_eV": 3.1, "dimensions_of_bonding": 3, "is_polar": false, "nearest_neighbours_Å": {"C–O": 1.25, "Pb–O": 2.45}, "neighbours": {"Pb": "7 O at 2.45 to 2.82 Å [1 more O at 3.25 Å]", "C1 and C2": "2 O at 1.25 to 1.26 Å (124 to 126° apart) and 1 C at 1.53 to 1.56 Å", "O1": "1 C at 1.25 Å and 1 Pb at 2.63 Å (C–O–Pb 114°)", "O2 and O4": "1 C at 1.25 to 1.26 Å and 2 Pb (1 at 2.47 to 2.48 and 1 at 2.80 to 2.82 Å)", "O3": "1 C at 1.26 Å and 2 Pb at 2.45 and 2.58 Å"}, "lowest_mixture_of_other_formulas": [{"formula": "PbCO3", "space_group": "Pnma", "share_of_atoms": 0.714, "formation_energy_eV_per_atom": -1.531, "structure_is_from": "the Materials Project"}, {"formula": "CO2", "space_group": "Pa-3", "share_of_atoms": 0.214, "formation_energy_eV_per_atom": -1.384, "structure_is_from": "the Materials Project"}, {"formula": "C", "share_of_atoms": 0.071}], "energy_above_that_mixture_meV_per_atom": 70}, "measured": ["Measured: formation enthalpy -851.4 kJ/mol (298 K).", "Measured: formation enthalpy -851.4 kJ/mol, or -1.261 eV/atom (298 K)."], "notes_on_the_results": {"notes": ["Through its 7 O, Pb shares edges with 3 Pb. That count leaves out C.", "No moments survive from a start with parallel spins.", "The band gap is indirect, from a point near k = (0.62, 0.38, −0.01) to a point near k = (0.33, 0.44, −0.04). At their nearest, the two edges' k-points lie 0.21 Å⁻¹ apart. The least direct gap lies at a point near k = (0.33, 0.48, 0.02). Here k is in the reciprocal axes of the conventional cell."]}, "run_times": {"relaxation_and_ground_state": ["r²SCAN+rVV10 single point (14 atoms, 48 k-points, spin-polarised): 7 s on 16 vCPUs (AMD EPYC).", "r²SCAN+rVV10 single point (14 atoms, 48 k-points): 9 s on 4 vCPUs (AMD EPYC).", "r²SCAN+rVV10 relaxation, 2 runs (14 atoms): 9 s (245 k-points, 2 steps) and 14 s (48 k-points, 10 steps) on 16 vCPUs (AMD EPYC).", "r²SCAN+rVV10 single point with band energies, 3 runs (14 atoms, 60 k-points): from 7 s (bands at 59 k-points) to 12 s (bands at 191 k-points) on 16 vCPUs (AMD EPYC), summing to 27 s.", "r²SCAN+rVV10+SOC single point with band energies (14 atoms, 48 k-points, bands at 16 k-points): 10 s on 16 vCPUs (AMD EPYC).", "Together these used 18 vCPU-minutes."]}}